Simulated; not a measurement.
{"formula": "Ag7AsS6", "space_group": "P2_13", "property": "relaxed structure and ground state", "method": {"name": "r²SCAN+D3", "program": "dft", "in_general": "The crystal is relaxed with density functional theory in a plane-wave PAW code, using r²SCAN+D3, with spin. That is r²SCAN, a meta-GGA functional, with the D3(BJ) correction for dispersion forces. DFT starts from a learned potential's guess (PET-MAD or PET-OMat) where that lies near the starting structure, and from the starting structure too where the guess goes far. A few collinear magnetic orders are tried wherever a moment survives, and the relaxation keeps the starting symmetry unless such an order lowers it. All this is at 0 K, for perfectly ordered crystals, without zero-point energy, spin–orbit coupling or a Hubbard U. D3 adds an attraction between pairs of atoms, whose strength goes by their elements and their numbers of neighbours. It is used with Becke–Johnson damping and without its three-body term. D4 has one, but its pair terms differ too, since they depend on charges and have other fitted numbers. In the binding between layers, chains or molecules, that difference outweighed the triples in about half of 38 crystals that we compared. For some elements the pairs' strength can change abruptly with the number of neighbours, which put steps of up to 75 meV per atom in the energies of their measured crystals as we scaled the cells. Such steps turned up with Cr, Mn, Fe, Co, Ni, Ge, Mo, Tc, Ru, Pd, In, Sn, W, Re, Tl and Pb, though seldom with some of them."}, "structure": {"cell": {"a": 10.409}, "sites": [["Ag", "4a", 0.3467, 0.3467, 0.3467], ["Ag", "12b", 0.0095, 0.2792, 0.0113], ["Ag", "12b", 0.0751, 0.9005, 0.7348], ["As", "4a", 0.75, 0.75, 0.75], ["S", "4a", 0.2134, 0.2134, 0.2134], ["S", "4a", 0.4803, 0.4803, 0.4803], ["S", "4a", 0.8716, 0.8716, 0.8716], ["S", "12b", 0.1264, 0.1224, 0.8612]], "relaxed_in": "r²SCAN+D3", "starting_structure": "a measured one from the Crystallography Open Database", "before_relaxation": {"space_group": "P2_13", "cell": {"a": 10.475}, "sites": [["Ag", "4a", 0.354, 0.354, 0.354], ["Ag", "12b", 0.009, 0.2733, 0.0185], ["Ag", "12b", 0.0746, 0.9034, 0.7349], ["As", "4a", 0.7527, 0.7527, 0.7527], ["S", "4a", 0.2202, 0.2202, 0.2202], ["S", "4a", 0.4868, 0.4868, 0.4868], ["S", "4a", 0.8736, 0.8736, 0.8736], ["S", "12b", 0.1234, 0.1279, 0.8575]]}}, "values": {"volume_Å3_per_atom": 20.14, "density_g_per_cm3": 6.02, "formation_energy_eV_per_atom": -0.141, "band_gap_eV": 0.82, "least_direct_gap_eV": 0.82, "magnetic_order": "none"}, "measured": ["Measured at an unlisted temperature: a = 10.475 Å (Pertlik, Journal of Solid State Chemistry, 1994; COD 9012202). The relaxed volume is 1.9% smaller. In the measured cell, the relaxed fractional coordinates put every atom within 0.14 Å of its measured place."], "notes_on_the_results": {"notes": ["Relaxed Ag₇AsS₆: space group P2_13, 56 atoms in the primitive cell, 20.14 Å³ per atom, 6.02 g/cm³", "Neighbours: Ag1 has 2 S at 2.40 and 2.41 Å (180° apart) and 3 Ag at 2.94 Å. Ag2 has 4 S (3 at 2.50 to 2.57 and 1 at 3.07 Å) and 4 Ag (1 at 2.94, 1 at 2.99 and 2 at 3.25 Å). Ag3 has 4 S at 2.51 to 2.74 Å and 3 Ag (2 at 2.94 and 1 at 2.99 Å) [AgS₄, with angles of 90 to 136°]. As has 4 S (3 at 2.18 and 1 at 2.19 Å) [AsS₄ tetrahedron]. S1 has 7 Ag (1 at 2.40, 3 at 2.51 and 3 at 3.07 Å). S2 has 7 Ag (1 at 2.41, 3 at 2.53 and 3 at 2.74 Å). S3 and S4 have 1 As at 2.18 to 2.19 Å and 3 Ag at 2.50 to 2.71 Å.", "Formation energy: −0.141 eV per atom, from fcc Ag (space group Fm-3m), grey As (space group R-3m) and orthorhombic S₈ (space group Fddd).", "Magnetism: no moments survive from a start with parallel spins.", "Band gap (r²SCAN+D3): 0.82 eV, direct, at Γ."]}, "run_times": {"this_calculation": ["The learned potential PET-MAD, first guess at the structure, which DFT may not use (56 atoms): 13 s on 4 vCPUs (AMD EPYC).", "r²SCAN+D3 single point, 2 runs (56 atoms): 23 s (32 k-points) and 1.7 min (3×3×3 k-mesh, spin-polarised) on 16 vCPUs.", "r²SCAN+D3 relaxation (56 atoms, 3×3×3 k-mesh, 6 steps): 48 s on 16 vCPUs (AMD EPYC).", "r²SCAN+D3 single point with band energies, 2 runs (56 atoms, 3×3×3 k-mesh): 94 s (bands at 31 k-points) and 1.7 min (bands at 14 k-points) on 16 vCPUs.", "s-dftd3, D3 dispersion energies at several volumes (56 atoms): 1 s on 4 vCPUs (Intel Xeon).", "Together these used 99 vCPU-minutes."]}}